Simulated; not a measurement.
{"conductor": "TaN (WC type)", "boundary": "(22-43) twin boundary", "disorientation_deg": 93, "series": ["The resistance of grain boundaries in TaN (WC type): twins by 180° on planes through [1-100]", "The resistance of grain boundaries in TaN (WC type): twins by 180° about the boundary's normal", "The resistance of the (22-43) twin boundary in WC type conductors"], "method": "Landauer transmission at zero bias between two semi-infinite perfect crystals, from plane-wave PAW DFT in our DFT code, in r²SCAN, PBEsol and LDA, all on one structure. The junction's potential comes from a slab of 235 atoms, with about 25 Å or more of each crystal, k-points that span 57 Å or more, Fermi–Dirac occupations at 300 K and no search for lower electronic states. Each crystal's potential comes from a bulk run of its own. The plane waves fade out smoothly around 510 eV in r²SCAN, 480 eV in PBEsol and 510 eV in LDA. The conductance per area, G, is averaged over the electrons' energies at 300 K, with the atoms at rest, and is summed over 1,312 inequivalent k-points in r²SCAN, which the program refined. With G₁ and G₂ the perfect crystals' ballistic conductances, the specific resistance is 1/G − (1/G₁ + 1/G₂)/2, a formula that takes the arriving electrons' directions to be randomised. G is both spins' sum, as if they mixed freely in the crystals. 1 fΩ m² is 10⁻¹⁵ Ω m². In r²SCAN, PBEsol and LDA we left out the program's second self-consistent run, at 300 K and on refined k-points.", "structure_found_by": "The clean boundary is flat, ordered and at 0 K. 4,523 trials on interatomic potentials, ranked by the learned potential PET-MAD, proposed its forms, at the crystal's own composition. r²SCAN relaxed the best in a periodic bicrystal, whose boundaries are about 13 Å apart, and this is the lowest that ended soundly, or the simplest that ties with it. It was then set between two perfect crystals at r²SCAN's lattice, which were held at the offset of that bicrystal's grains, and r²SCAN relaxed the 19 Å between them again, in a slab with about 7 Å or more of each.", "tests": "On 15 ordered grain boundaries in 11 conductors, 25 Å of each crystal in the slab changed the resistance by at most 0.5%. Relaxing a region about 10 Å thicker around each of those boundaries changed its resistance by at most 2%. As a second code, SIESTA with TBtrans repeated 200 of our smaller ordered boundaries in PBEsol, on the same structures and by the same formula. Of those, 95 had a guest, and 183 were drawn at random. It gave no result on 2 more. Our DFT code's whole resistance differed from SIESTA's by a median 1.3%, and by at most 20%.", "lab_check": "We found no usable measurement of the resistance of a boundary or fault in such a compound. On elemental metals' clean boundaries this method missed its lab check, as in earlier studies, since real polycrystals resisted up to several times as much.", "doubts": ["Some of these results are doubtful; see the notes after them."], "results": {"r²SCAN": {"specific_resistance_fOhm_m2": 227, "conductance_per_fOhm_m2": 0.00386, "perfect_crystal's_ballistic_conductance_per_fOhm_m2": 0.0313, "percent_of_channels_reflected": 87.7, "specific_resistance_by_spin_fOhm_m2": {"up": 712, "down": 321}, "program's_estimate_of_the_k_sum's_error_in_the_conductance_percent": 1.0}, "PBEsol": {"specific_resistance_fOhm_m2": 81.0, "conductance_per_fOhm_m2": 0.009509, "perfect_crystal's_ballistic_conductance_per_fOhm_m2": 0.0413, "percent_of_channels_reflected": 77.0, "specific_resistance_by_spin_fOhm_m2": {"up": 160, "down": 161}, "program's_estimate_of_the_k_sum's_error_in_the_conductance_percent": 0.9}, "LDA": {"specific_resistance_fOhm_m2": 67.5, "conductance_per_fOhm_m2": 0.01099, "perfect_crystal's_ballistic_conductance_per_fOhm_m2": 0.0426, "percent_of_channels_reflected": 74.2, "specific_resistance_by_spin_fOhm_m2": {"up": 135, "down": 135}, "program's_estimate_of_the_k_sum's_error_in_the_conductance_percent": 0.9}}, "range_across_methods_as_percent_of_their_mean": 127.5, "resistivity_that_one_such_boundary_across_a_line_every_10_nm_would_add_uOhm_cm": {"r²SCAN": 2270, "PBEsol": 810, "LDA": 675}, "copper_calculated_likewise": {"boundary": "Σ5 (210)[001] symmetric tilt boundary", "specific_resistance_fOhm_m2": {"r²SCAN": 0.142, "PBEsol": 0.14, "LAK": 0.146}, "this_boundary's_over_that": {"r²SCAN": 1600, "PBEsol": 580}}, "the_boundary": {"about": "In r²SCAN, for the clean boundary in the periodic bicrystal. A bond joins unlike atoms within 2.78 Å. An atom is disturbed if its neighbours lie, as a root mean square, over a tenth of the shortest bond from their places in either grain.", "lattice_constants_A": [2.937, 2.937, 2.885], "energy_J_m2": 3.345, "excess_volume_A3_per_A2": 0.8, "repeat's_area_A2": 36.9, "the_boundary's_plane_is": "no mirror or glide plane", "disturbed_atoms_per_nm2": 54.2, "net_bonds_missing_per_nm2": 24.4, "shortest_distances_A": {"bicrystal": {"N–N": 2.71, "N–Ta": 2.03, "Ta–Ta": 2.67}, "bulk": {"N–N": 2.88, "N–Ta": 2.23, "Ta–Ta": 2.88}}}, "its_electrons": {"method": "r²SCAN", "percent_reflected_at_0.15_eV_below_the_Fermi_level_at_it_and_0.15_eV_above": [64, 92, 87], "least_and_most_Bader_charge_e": {"between_the_crystals": {"Ta": [1.34, 2.06], "N": [-1.74, -1.61]}, "in_the_lower_crystal": {"N": -1.66, "Ta": 1.66}}, "least_and_most_moment_muB": {"Ta": [0.0, 0.23], "N": [0.0, 0.02]}}, "structure": {"repeat_in_the_plane_A": [[5.0862, 0.0, 0.0], [2.5431, 7.2587, 0.0]], "lower_crystal": {"fills_the_heights_below_A": 3.479, "vectors_A": [[5.0862, 0.0, 0.0], [2.5431, 7.2587, 0.0], [-2.5431, -3.1839, 0.5835]], "atoms_A": [["Ta", 5.516, 4.684, 6.542], ["N", 6.364, 4.429, 8.584]]}, "atoms_between_A": [["Ta", 2.972, 6.086, 3.626], ["N", 1.277, 0.866, 3.915], ["Ta", 5.516, 2.903, 4.21], ["N", 6.363, 4.941, 4.497], ["Ta", 5.515, 6.978, 4.794], ["N", 3.819, 1.757, 5.084], ["Ta", 2.973, 3.793, 5.38], ["N", 3.818, 5.831, 5.664], ["Ta", 0.428, 0.611, 5.962], ["N", 1.278, 2.649, 6.248], ["Ta", 5.515, 4.682, 6.542], ["N", 6.359, 6.726, 6.827], ["Ta", 2.969, 1.505, 7.131], ["N", 3.817, 3.543, 7.428], ["Ta", 2.972, 5.569, 7.713], ["N", 1.261, 0.363, 7.989], ["Ta", 5.522, 2.403, 8.3], ["N", 6.372, 4.431, 8.574], ["Ta", 5.506, 6.453, 8.868], ["N", 3.8, 1.262, 9.175], ["Ta", 2.992, 3.314, 9.524], ["N", 3.813, 5.323, 9.789], ["Ta", 0.359, 0.098, 10.026], ["N", 1.28, 2.207, 10.246], ["Ta", 5.542, 4.182, 10.641], ["N", 6.368, 6.244, 10.789], ["Ta", 2.806, 0.961, 11.131], ["N", 3.942, 3.156, 11.682], ["N", 3.729, 7.119, 11.928], ["Ta", 2.917, 5.102, 11.983], ["Ta", 4.824, 1.081, 12.868], ["Ta", 5.47, 3.913, 13.479], ["N", 1.333, 2.071, 13.63], ["Ta", 4.692, 7.087, 13.784], ["N", 3.818, 5.101, 14.013], ["N", 3.785, 0.872, 14.691], ["Ta", 7.214, 6.115, 14.902], ["N", 6.392, 4.179, 15.332], ["Ta", 2.164, 2.147, 15.505], ["N", 1.289, 0.091, 15.801], ["Ta", 4.656, 5.217, 16.068], ["N", 3.778, 3.227, 16.464], ["Ta", 4.656, 1.194, 16.65], ["N", 6.355, 6.412, 16.97], ["Ta", 2.117, 4.372, 17.275], ["N", 1.268, 2.32, 17.537], ["Ta", 2.118, 0.291, 17.825], ["N", 3.813, 5.512, 18.129], ["Ta", 4.648, 3.467, 18.428], ["N", 3.812, 1.427, 18.712], ["Ta", 7.201, 6.659, 19.003], ["N", 6.352, 4.623, 19.308], ["Ta", 2.113, 2.575, 19.597], ["N", 1.267, 0.541, 19.88], ["Ta", 4.656, 5.762, 20.174], ["N", 3.809, 3.725, 20.471], ["Ta", 4.657, 1.685, 20.759], ["N", 6.351, 6.907, 21.05], ["Ta", 2.113, 4.871, 21.342], ["N", 1.266, 2.832, 21.637], ["Ta", 2.113, 0.794, 21.926], ["N", 3.809, 6.015, 22.218], ["Ta", 4.656, 3.978, 22.51]], "upper_crystal": {"fills_the_heights_above_A": 22.657, "vectors_A": [[-5.0862, 0.0, 0.0], [-2.5431, -7.2587, 0.0], [2.5431, 3.1839, 0.5835]], "atoms_A": [["Ta", 2.113, 2.574, 19.593], ["N", 1.266, 2.83, 21.636]]}}, "notes_on_the_results": {"doubts": ["In r²SCAN, PBEsol and LDA: a crystal has few channels. ", "In PBEsol and LDA: the program warned of lost moment."]}, "run_times": ["r²SCAN relaxation between two leads, in our DFT code (111 atoms): 84 s on one H100.", "transmission in our DFT code, with no result as it ran out of memory, 3 runs: 395 to 721 s each on one H100.", "r²SCAN transmission in our DFT code, in which at least one calculation stopped for want of memory: 676 s on 32 vCPUs (Intel Xeon).", "r²SCAN transmission in our DFT code (235 atoms): 1,545 s on one H100.", "PBEsol transmission in our DFT code, in which at least one calculation stopped for want of memory: 832 s on 32 vCPUs (Intel Xeon).", "PBEsol transmission in our DFT code (235 atoms): 1,750 s on one H100.", "LDA transmission in our DFT code, in which at least one calculation stopped for want of memory: 332 s on 32 vCPUs (Intel Xeon).", "LDA transmission in our DFT code (235 atoms): 1,442 s on one H100."]}